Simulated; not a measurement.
{"formula": "Ba4PtAu", "space_group": "P4/mmm", "property": "optical response and colour of a metal", "method": {"name": "r²SCAN", "program": "dft", "known_error": "In our tests on 21 metals, its reflectance near 633 nm missed the measured one by 4 percentage points in the median, but by 19 to 28 in copper, TiN and AuAl₂, and in an earlier test by 38 in VN."}, "notes": ["The spectrum is that of independent particles, without local fields or spin–orbit coupling. The free electrons' damping isn't calculated, but taken as 0.1 eV. The transitions between bands are smeared by 0.1 eV, and their lifetimes, which would smooth peaks and dips, are left out.", "A reflectance is a flat surface's at normal incidence, and the colour is that of its mirror reflection in daylight. They and ε are means over polarisations. The film is free-standing and has that mean ε, and the sunlight is AM1.5G. The sphere is far smaller than the wavelength, and a value for a range is a mean over photon energy. The dip is the lowest clear local minimum from 390 to 750 nm, and its place is only rough.", "The lowest plasmon is taken as the first energy at which ε₁ rises through zero with an ε₂ under 2, or under 5 if that zero is sharp. The strongest peak of energy loss can lie far higher."], "values": {"unscreened_plasma_energy_of_free_electrons_eV": 2.84, "polarisation_of_plasmon_and_onset": "none, as they are those of the mean ε", "lowest_plasmon_eV": 2.45, "interband_onset_eV": null, "width_of_clear_window_above_plasmon_eV": 0.0, "reflectance_percent": {"450 nm": 14, "550 nm": 45, "633 nm": 61, "650 nm": 63}, "permittivity_at_633_nm": {"ε1": -4.6, "ε2": 4.1}, "dip_in_reflectance": {"wavelength_nm": 480, "reflectance_percent": 11}, "interband_ε2": {"0.5 eV": 40, "0.75 eV": 28, "1 eV": 32, "1.25 eV": 22, "1.5 eV": 10, "2 eV": 3.8, "3 eV": 3.5, "5 eV": 5.5}, "plasmonic_quality_−ε1/ε2_at_633_nm": 1.1, "colour_CIELAB": {"L*": 72, "a*": 12, "b*": 47, "C*": 48}, "sunlight_absorbed_by_an_opaque_piece_percent": 44, "daylight_through_a_10_nm_film_percent": 74, "width_of_hyperbolic_range_eV": 0.0, "absorption_of_a_small_sphere_in_water_um2_per_um3": {"400 to 700 nm": 37, "700 to 1350 nm": 7.4}, "mean_interband_ε2_from_800_to_2500_nm": 26}, "structure": {"cell": {"a": 5.503, "c": 7.798}, "sites": [["Ba", "4i", 0, 0.5, 0.2415], ["Pt", "1a", 0, 0, 0], ["Au", "1d", 0.5, 0.5, 0.5]], "relaxed_in": "r²SCAN", "starting_structure": "a calculated one from the Alexandria database"}, "ground_state": {"method": "r²SCAN", "program": "dft", "energy_above_hull_meV_per_atom": 36, "magnetic_order": "none"}, "notes_on_the_results": {"notes": ["The free electrons' plasma energy is 2.84 eV (2.8 across c and 2.9 along c). With the transitions between bands, the lowest plasmon lies at 2.45 eV, where the mean ε₁ rises through zero and ε₂, with the free electrons' part, is 1.9. By axis, the lowest plasmons are: 2.45 eV across c and 2.44 eV along c.", "Up to 8 eV, the mean ε₂ of the transitions between bands has a local peak of 7.6 at 4.5 eV. It is already over 1 at 0.3 eV, the lowest energy that is looked at, so no onset is given. It is over 1 at the plasmon, so no clear window, in which it would stay under 1, opens there.", "At 633 nm, depending on the polarisation, it reflects 62% across c and 59% along c, a contrast of 3 points.", "Between 0.5 and 5 eV, a small sphere of it in water absorbs with its most prominent peak at 2.16 eV, where its cross-section for each volume is 83 μm² per μm³ and ε is −3.0 + 2.6i for the polarisation that absorbs most. The sphere's plasmon needs ε₁ near −3.5 and a small ε₂."]}, "run_times": {"this_property": ["r²SCAN single point with independent-particle optics (6 atoms, 256 k-points, 128 bands, k·p interpolation between the k-points): 1.8 min on 4 vCPUs (Intel Xeon)."]}}